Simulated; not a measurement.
{"formula": "Tl5Nb2Cl12", "space_group": "C2/m", "property": "Bader charges", "method": {"name": "r²SCAN+rVV10, with Bader's analysis of the density", "program": "our DFT code", "known_error": "In our tests on over 100 crystals, our DFT code's and VASP's mean charges of an element differed by 0.01 e in the median, and by about 0.3 e at most, in perchlorates, where our DFT code's match a calculation with all the electrons."}, "notes": ["Sites are numbered by element in the order of the structure's list, and are given only where an element's atoms differ by 0.05 e or more.", "A Bader charge is not an oxidation state: in a salt it's usually smaller, and in an alloy it also counts how the atoms share the space.", "Our own script averages the atoms' charges, and gives any maximum of the density on a bond between two like atoms of a non-metal or metalloid to those atoms.", "The values leave out spin–orbit coupling.", "The remaining notes are on the crystal's structure and ground state.", "r²SCAN+rVV10 can choose the wrong magnetic order, or give one to a crystal that really has none."], "caution": "The crystal's structure or ground state is in some doubt; see the notes after the results.", "structure": {"cell": {"a": 16.752, "b": 6.935, "c": 9.386, "beta": 97.42}, "sites": [["Tl", "2a", 0, 0, 0], ["Tl", "4i", 0.2698, 0, 0.2035], ["Tl", "4i", 0.2602, 0, 0.7913], ["Nb", "4h", 0, 0.2117, 0.5], ["Cl", "4i", -0.0495, 0, 0.3027], ["Cl", "4i", 0.5351, 0, 0.6717], ["Cl", "8j", 0.1316, 0.2391, 0.4359], ["Cl", "8j", 0.1488, 0.2508, -0.004]], "relaxed_in": "r²SCAN+rVV10", "starting_structure": "a calculated one from the Alexandria database"}, "values": {"mean_charges_e": {"Tl": 0.73, "Nb": 1.97, "Cl": -0.63}, "charges_of_unlike_sites_e": {"Tl1": 0.77, "Tl2": 0.72, "Tl3": 0.72, "Cl1": -0.6, "Cl2": -0.63, "Cl3": -0.6, "Cl4": -0.68}, "mean_basin_volumes_Å3": {"Tl": 30.9, "Nb": 12.7, "Cl": 29.0}}, "ground_state": {"method": "r²SCAN+rVV10", "program": "our DFT code", "energy_above_hull_meV_per_atom": 94, "magnetic_order": "antiferromagnetic", "kind_of_order_is_decided_in_this_method": false}, "notes_on_the_results": {"notes": ["The basins leave out 2% of the cell, where the density is under 0.001 electrons per bohr³.", "The remaining notes are on the crystal's structure and ground state.", "The crystal's relaxation moved far from the starting structure.", "The magnetic order is undecided, since the lowest states are too close to rank with confidence.", "The gap depends on the order: in r²SCAN+rVV10 and on the same k-points, another state, with a net moment of 1.0 μB per formula unit, has a gap that is 0.06 eV narrower.", "Where a spin is spread over several atoms, as here, the gap in r²SCAN+rVV10 was typically about half of HSE06's in our tests."]}, "run_times": {"this_property": ["Our DFT code, r²SCAN+rVV10 single point with Bader charges (38 atoms, 48 k-points, spin-polarised): 72 s on 16 vCPUs (Intel Xeon)."]}}